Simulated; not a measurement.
{"formula": "YCrC2", "space_group": "P6_3/mmc", "property": "optical response and colour of a metal", "method": {"name": "r²SCAN", "program": "dft", "known_error": "In our tests on 21 metals, its reflectance near 633 nm missed the measured one by 4 percentage points in the median, but by 19 to 28 in copper, TiN and AuAl₂, and in an earlier test by 38 in VN."}, "notes": ["The spectrum is that of independent particles, without local fields or spin–orbit coupling. The free electrons' damping isn't calculated, but taken as 0.1 eV. The transitions between bands are smeared by 0.1 eV, and their lifetimes, which would smooth peaks and dips, are left out.", "A reflectance is a flat surface's at normal incidence, and the colour is that of its mirror reflection in daylight. They and ε are means over polarisations. The film is free-standing and has that mean ε, and the sunlight is AM1.5G. The sphere is far smaller than the wavelength, and a value for a range is a mean over photon energy.", "These are the figures of the magnetic order that is given, and can change much with that order. The plasma energy and colour can be far off if the moments are false. Its magnetic order, with its orbitals, has less symmetry than the structure, and so adds to any difference between polarisations. Domains, or warmth, would average that part out.", "The lowest plasmon is taken as the first energy at which ε₁ rises through zero with an ε₂ under 2, or under 5 if that zero is sharp. The strongest peak of energy loss can lie far higher. Over 8 eV ε₁ often grazes zero, so the plasmon can be many eV wide, and another zero could have counted. Its energy hasn't been tested against measurement.", "The remaining notes are on the crystal's structure and ground state.", "r²SCAN puts the magnetic metals Cr, Fe and Co too low in energy beside many of their compounds, so one that has been made can seem unstable, most of all where that element is among its competing phases.", "r²SCAN can give a metal moments that are too large, or that the real one lacks, and can choose the wrong order."], "caution": "The crystal's structure or ground state is in some doubt; see the notes after the results.", "structure": {"cell": {"a": 3.401, "c": 9.581}, "sites": [["Y", "2a", 0, 0, 0], ["Cr", "2c", "1/3", "2/3", 0.25], ["C", "4f", "1/3", "2/3", 0.6725]], "relaxed_in": "r²SCAN", "starting_structure": "a calculated one from the Open Quantum Materials Database"}, "values": {"unscreened_plasma_energy_of_free_electrons_eV": 3.06, "polarisation_of_plasmon_and_onset": "across c", "lowest_plasmon_eV": 10.27, "interband_onset_eV": null, "reflectance_percent": {"450 nm": 42, "550 nm": 43, "633 nm": 44, "650 nm": 45}, "permittivity_at_633_nm": {"ε1": 4.3, "ε2": 14}, "interband_ε2": {"0.5 eV": 30, "0.75 eV": 24, "1 eV": 21, "1.25 eV": 19, "1.5 eV": 14, "2 eV": 14, "3 eV": 11, "5 eV": 8.9}, "colour_CIELAB": {"L*": 72, "a*": 1, "b*": 2, "C*": 2}, "sunlight_absorbed_by_an_opaque_piece_percent": 53, "daylight_through_a_10_nm_film_percent": 33, "width_of_hyperbolic_range_eV": null, "absorption_of_a_small_sphere_in_water_um2_per_um3": {"400 to 700 nm": 17, "700 to 1350 nm": 7.1}, "mean_interband_ε2_from_800_to_2500_nm": 21}, "ground_state": {"method": "r²SCAN", "program": "dft", "energy_above_hull_meV_per_atom": 46, "magnetic_order": "antiferromagnetic"}, "notes_on_the_results": {"notes": ["The free electrons' plasma energy is 3.06 eV (3.3 across c and 2.5 along c). The plasmon is given for light polarised across c, where the crystal conducts best. That polarisation's ε₁ first rises through zero at 0.92 eV, but with an ε₂ of 26 that is too damped to count as a plasmon. The lowest zero that is sharp, or has little loss, is the plasmon at 10.27 eV.", "Up to 8 eV, the mean ε₂ of the transitions between bands has a local peak of 8.9 at 5.0 eV. For light polarised across c, the ε₂ of the transitions between bands is already over 1 at 0.3 eV, the lowest energy that is looked at, so no onset is given. A clear window, in which it stays under 1 just above the plasmon, is looked for only where the plasmon lies under 5 eV.", "At 633 nm, by axis, ε is 5.9 + 14i across c and 0.97 + 16i along c. Depending on the polarisation, the reflectance runs from 38 to 49%, a contrast of 11 points.", "Between 0.5 and 5 eV, a small sphere of it in water absorbs with its most prominent peak at 3.88 eV, where its cross-section for each volume is 34 μm² per μm³ and ε is 1.3 + 6.6i for the polarisation that absorbs most. The sphere's plasmon needs ε₁ near −3.5 and a small ε₂.", "From 6.21 eV to 8 eV, the highest that is looked at, ε₁ is negative for one polarisation and positive for another, and that is the widest of several such stretches. But to count as hyperbolic it has to be larger in size than ε₂ in both, and no such range is 0.05 eV wide. Within that stretch it comes nearest at 7.16 eV, where ε is −2.4 + 5.2i across c and 3.9 + 5.3i along c.", "The order of its spins splits polarisations that the structure makes alike, so its contrast between polarisations and any hyperbolic range may owe something to that order, and aren't given as values.", "The remaining notes are on the crystal's structure and ground state.", "In its magnetic order, a distortion shifts atoms by up to 0.02 Å, which is averaged out in the structure that is given."]}, "run_times": {"this_property": ["r²SCAN single point with independent-particle optics (16 atoms, 480 k-points, 240-point k-mesh for the optics, 171 bands, k·p interpolation between the k-points, spin-polarised): 69 s on 16 vCPUs (AMD EPYC)."]}}